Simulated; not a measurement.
{"title": "H• breaking the Si–C back bond of (*C)₂SiH₂, from the Si side, on 4H-SiC(0001), with one H on each top Si atom (after 1 H₂)", "sort": "a radical's attack on a back bond", "process": "chemical etching, by neutral molecules or atoms in a vacuum, with no ions, light or solvent", "equation": "(*C)₂SiH₂ + H(g) → (*C)SiH₃ + *C•", "notation": "A star marks an atom that is bound to the rest of the solid, a dot a dangling bond, and (g) one molecule or atom in the gas.", "surface": "4H-SiC(0001), with one H on each top Si atom. The surface had already been through (*C)₃SiH + H₂(g) → (*C)₂SiH₂ + *CH. Each earlier step gave the lowest such product that a search found, whatever its barrier.", "molecules": ["H, hydrogen atom"], "series": [{"series": "A radical breaks one of a surface atom's bonds (the etchant: H; the surface: 4H-SiC(0001), with one H on each top Si atom; the site: 1; the bond: to *C (a back bond); the atom's end groups: H₂; the atom's bonds to the solid: 2; the earlier steps: 1 × H₂)", "what_changes": "the atom that the radical attacks", "here": "the reacting one"}, {"series": "A radical breaks one of a surface atom's bonds (the etchant: H; the atom's end groups: H₂; the atom's bonds to the solid: 2; the atom that the radical attacks: the reacting one; the earlier steps: 1 × H₂; the kind of bond: one to the solid)", "what_changes": "the surface and its site, and where an atom has unlike bonds the one that breaks", "here": "4H-SiC(0001), with one H on each top Si atom; site 1; (*C)₂SiH₂; bond to *C (a back bond)"}, {"series": "A radical breaks one of a surface atom's bonds (the etchant: H; the surface: 4H-SiC(0001), with one H on each top Si atom; the site: 1; the atom's end groups at first: H; the atom that the radical attacks: the reacting one; the kind of bond: one to the solid; the earlier steps' gas: H₂)", "what_changes": "the number of earlier steps on that atom", "here": "1, (*C)₂SiH₂, bond to *C (a back bond)"}], "method": {"slab": "The slab was cut from the bulk crystal, with 4 bilayers and an H-capped back. The lowest bilayer and its H are held. For this record DFT relaxed all but the 36 held atoms of the slab's 122 (Si₄₈C₄₈H₂₆), in a periodic cell of 10.65 by 10.65 Å at 120° (0.98 nm²) that is 25 Å high. The cell's sides and the held atoms' places were set beforehand, with our DFT code, another plane-wave PAW code.", "dft": "Plane-wave PAW DFT in VASP 6.6.1, with a cutoff of 500 eV, the Γ point alone, Gaussian smearing of 0.01 eV and a dipole correction. Each gas is one molecule in a box, at the same cutoff. The PAW datasets are VASP's C_GW_new, H_GW and Si, whose projectors are applied in real space on slabs. Structures were converged on r²SCAN+rVV10's own forces, to 0.03 eV/Å unless a doubt says otherwise, by our optimiser, in which a learned potential only chooses the next point. Each energy is then a single point from a fresh start, with its total moment held at a whole number. Where a closed shell on a slab had orbitals that polarise easily, or a narrow gap, a start with opposed moments was tried too, and a triplet if that won, if the gap was narrow or, in r²SCAN+rVV10, if one atom had filled and empty levels close together. A molecule with a small gap was tried at other total moments. Other methods began from r²SCAN+rVV10's moments, and on a slab kept an open shell's total. The lowest state is given, and that search can miss a lower one. The values in HSE06-D3(BJ), rev-vdW-DF2 and RPBE are such single points on r²SCAN+rVV10's structures, and not those methods' own minima or saddles. RPBE has no dispersion term, so can put a state that dispersion binds, as it does a large adsorbed molecule, far too high. Short launches in RPBE start each run, seed its spins, and print the charges of r²SCAN+rVV10's orbitals, which they then hold still. Their energies and forces, of which VASP can warn, aren't used. HSE06's exact exchange is on VASP's coarser grid (PRECFOCK = Fast), which by an estimate puts about 1% of such cases off by 0.02 to 0.05 eV, or over 10% of a small value.", "search": "Paths were searched with the potential PET-MAD (PET-MAD-S 1.6, learned from r²SCAN without spin), with D3(BJ) added. From 2 choices of reacting atoms it relaxed 80 poses with the bonds half made, tried to climb from 4 of them to saddles, and drove the bonds from 26 other starts, and found 1 path. One of the lowest paths was then tried in DFT. Each saddle has a negative curvature in DFT, and was followed down on both sides. A lower path, or another reaction altogether, may exist. Any barrier between the gas and the path's start wasn't searched for in DFT. Beside those counts, a second search from 24 new starts, with another learned potential, offered DFT one further path. The path that is given came from it. Paths that begin after some other reaction were refused. The lowest product was also sought by a second search, from new starts. Products with no other broken bond were also sought from every side of the bond. In a further try DFT led the etchant to the bond along 4 open lines, which PET-MAD had helped to choose. On a line, one of the etchant's atoms was held near points 0.2 Å apart while the rest relaxed roughly, and was then let go. Saddles were sought freely from the humps of any line that ended as asked. Of 4 starts, 3 gave the step's new bonds with no other change, and none took the etchant to another atom or bond. That gave no sound path that is over 0.1 eV lower.", "zero_point_terms": "They are harmonic, from the vibrations of 11 atoms at and around the reacting bonds, with all the others held. DFT's are from central differences of 0.03 Å, which soften the turning of an X–H, so that a free H₂'s or HF's reads up to about 200i cm⁻¹. "}, "known_errors": ["For five abstractions of H from silanes and germane by H or Br atoms in the gas, whose measured activation energies are 0.03 to 0.22 eV, r²SCAN+rVV10 and HSE06-D3(BJ) gave no barrier, and CCSD(T) on r²SCAN+rVV10's paths was 67% too low, so all missed our mark. The highest step of one atom's removal didn't predict the measured activation energies of eight whole etches of Si and SiO₂, and missed our mark. Three of those, all by halogens or their atoms, had a stage for which no path to a stable product was found, and the other five were off by 0.8 eV on average (about 80%). These checks, and any counts of repeated searches, are from calculations in our DFT code, another code. The quickest 26 of 28 steps that were searched afresh in both codes had the same sort of outcome, though in one a search found only a part of the path. Their r²SCAN+rVV10 barriers and other energies differed by a mean 0.018 eV (under 2%), and by at most 0.05 eV but for two reaction energies (0.13 and 0.28 eV), whose searches probably found different products. The other 2 weren't compared.", "In a random 44 steps with a whole barrier, a harder search from another seed moved that by a mean 0.04 eV (3%), and lowered no highest saddle by over 0.05 eV, but in two it found only a barrier 0.3 or 0.5 eV (5 or 48%) higher. Of eight with a partial or stray path, it lowered one by 1.05 eV (75% of those barriers' mean). Of 11 with no barrier, it gave a saddle in one. ", "Energies are electronic ones, extrapolated to no smearing, with no zero-point, thermal or entropy terms and no spin–orbit coupling. They hold for this slab and coverage, and the slab's size wasn't varied for this case.", "A surface that earlier steps prepared may not be in its lowest form. ", "An earlier step can leave the site far uphill, by up to 4 eV on diamond and SiC and about 1 eV on H-ended (110) faces of Si and Ge. The next step can relieve that strain, which may then be half or more of its reaction energy.", "A radical's barrier depends on the side from which it comes, and even a harder search can miss the best side. "], "doubts": ["Semilocal DFT spreads an unpaired electron too widely, which usually lowers a radical's barriers, and can remove them."], "reacting_bonds": {"mechanism_searched": "The radical binds to the reacting Si atom, and the bond parts. An attack on the bond's other atom is another step.", "site_and_mechanism": "directly", "bonds_to_form": ["Si85–H123"], "bonds_to_break": ["Si85–C82"]}, "outcome": "Two saddles were found on the path.", "values": [{"quantity": "barrier", "definition": "The energy of saddle 1 less that of the path's start. It's the path's largest rise from a minimum to a later saddle. Each method takes its own largest such value, among the sound states that it calculated, so in HSE06-D3(BJ) it's from the path's start to saddle 2.", "eV": {"r²SCAN+rVV10": 0.1, "HSE06-D3(BJ)": 0.28, "rev-vdW-DF2": 0.07, "RPBE": 0.16}, "agreement": "The slab's 3 methods with dispersion span 0.21 eV.", "zero_point_term_to_add_eV": {"r²SCAN+rVV10": 0.01}}, {"quantity": "saddle's energy from the gas", "definition": "The energy of saddle 1 less that of the reactants apart. It's negative where the saddle lies below the gas's level. Each method takes its own largest such value, among the sound states that it calculated, so in HSE06-D3(BJ) it's from the reactants apart to saddle 2.", "eV": {"r²SCAN+rVV10": 0.02, "HSE06-D3(BJ)": 0.25, "rev-vdW-DF2": -0.01, "RPBE": 0.25}, "agreement": "The slab's 3 methods with dispersion lie on both sides of zero, and span 0.26 eV.", "zero_point_term_to_add_eV": {"r²SCAN+rVV10": 0.03}}, {"quantity": "reverse barrier", "definition": "The energy of saddle 1 less that of the path's end. It's the largest such rise on the way back from the path's end. Each method takes its own largest such value, among the sound states that it calculated, so in HSE06-D3(BJ) it's from the path's end to saddle 2.", "eV": {"r²SCAN+rVV10": 0.37, "HSE06-D3(BJ)": 0.4, "rev-vdW-DF2": 0.36, "RPBE": 0.45}, "agreement": "The slab's 3 methods with dispersion span 0.04 eV, or 11% of r²SCAN+rVV10's value.", "zero_point_term_to_add_eV": {"r²SCAN+rVV10": -0.17}}, {"quantity": "largest rise", "definition": "Each method's own largest rise from one state to a later one, between the reactants and the products, among the states that it calculated. In r²SCAN+rVV10 it's from the path's start to saddle 1.", "eV": {"r²SCAN+rVV10": 0.1, "HSE06-D3(BJ)": 0.28, "rev-vdW-DF2": 0.07, "RPBE": 0.25}, "agreement": "The slab's 3 methods with dispersion span 0.21 eV.", "zero_point_term_to_add_eV": {"r²SCAN+rVV10": 0.01}}, {"quantity": "adsorption energy", "definition": "The energy of the path's start less that of the reactants apart. It's negative where the gas binds, before it reacts. Only places near the reacting sites were searched.", "eV": {"r²SCAN+rVV10": -0.08, "HSE06-D3(BJ)": -0.03, "rev-vdW-DF2": -0.08, "RPBE": 0.08}, "agreement": "The slab's 3 methods with dispersion agree on the sign, and span 0.05 eV. RPBE, without dispersion, has the opposite sign to r²SCAN+rVV10.", "zero_point_term_to_add_eV": {"r²SCAN+rVV10": 0.03}}, {"quantity": "reaction energy", "definition": "The energy of the path's end less that of the reactants apart. It's negative where the step releases energy. The product is the minimum in which this path ends, and may not be the lowest.", "eV": {"r²SCAN+rVV10": -0.35, "HSE06-D3(BJ)": -0.16, "rev-vdW-DF2": -0.37, "RPBE": -0.2}, "agreement": "The slab's 3 methods with dispersion agree on the sign, and span 0.21 eV, or 60% of r²SCAN+rVV10's value. RPBE, without dispersion, has the same sign as r²SCAN+rVV10.", "zero_point_term_to_add_eV": {"r²SCAN+rVV10": 0.2}}], "rate_constants": {"about": "log₁₀ of rates in s⁻¹ over one saddle at one site, by harmonic transition-state theory. Each takes its method's energies, and r²SCAN+rVV10's quantum vibrations of the atoms that the zero-point terms cover, with those under 50 cm⁻¹ raised to that. The spread is that of the methods with dispersion. It isn't the whole error, since tunnelling, other paths, anharmonic motion and the other atoms' entropy are left out. None is given where a barrier is too low for the theory, or from a molecule that the method binds by under 3kT. They haven't been checked against measurements, and aren't rates of growth or etching.", "tables": [{"of": "From the gas over saddle 1. It's for a free site and an ideal gas at 1 Torr, and holds while adsorbed molecules mostly desorb again. None is given where they would mostly fill the site. In HSE06-D3(BJ) another of the path's rises is larger, so there the step can be slower than this.", "rates": [{"celsius": 25, "log10_per_second": {"r²SCAN+rVV10": 4.6, "HSE06-D3(BJ)": 2.7, "rev-vdW-DF2": 5.2, "RPBE": 0.9}, "spread_in_decades": 2.5}, {"celsius": 250, "log10_per_second": {"r²SCAN+rVV10": 4.9, "HSE06-D3(BJ)": 3.8, "rev-vdW-DF2": 5.3, "RPBE": 2.8}, "spread_in_decades": 1.5}, {"celsius": 600, "log10_per_second": {"r²SCAN+rVV10": 5.1, "HSE06-D3(BJ)": 4.4, "rev-vdW-DF2": 5.3, "RPBE": 3.8}, "spread_in_decades": 0.9}]}, {"of": "Backwards from the path's end over saddle 1. In HSE06-D3(BJ) another of the path's rises is larger, so there the step can be slower than this.", "rates": [{"celsius": 25, "log10_per_second": {"r²SCAN+rVV10": 9.4, "HSE06-D3(BJ)": 10.7, "rev-vdW-DF2": 9.6, "RPBE": 8.0}, "spread_in_decades": 1.3}, {"celsius": 250, "log10_per_second": {"r²SCAN+rVV10": 11.0, "HSE06-D3(BJ)": 11.8, "rev-vdW-DF2": 11.2, "RPBE": 10.3}, "spread_in_decades": 0.8}, {"celsius": 600, "log10_per_second": {"r²SCAN+rVV10": 12.1, "HSE06-D3(BJ)": null, "rev-vdW-DF2": 12.1, "RPBE": 11.6}}]}]}, "notes": ["A separate search over sites and conformers found no product of this equation alone that lies more than 0.05 eV below this path's."], "states": {"about": "All of these are r²SCAN+rVV10's, unless a key names another method. An atom's number is its place in the cell, and a bonded neighbour is any atom within about 1.3 times the sum of the covalent radii, which at a saddle can be a mere contact. Energies count from the surface before the step, with any arriving gas far away. An imaginary wavenumber is from DFT's curvature along a direction that the optimiser's model gave, so its size is roughly a lower limit. Stiff vibrations are the harmonic ones above 1300 cm⁻¹, of the atoms around the reacting bonds alone. An atom's moment is that within its Voronoi cell. A slab's gap and edges are those of the whole thin slab at its k-points, surface states and underside included, so they aren't the material's own. The dipole is the whole cell's, and is positive where its positive end is on top. Bader's charges are from VASP's smooth valence density, in basins that critic2 found, and in tests lay up to 0.23 e from those of our DFT code (about 6% of Si's, and 10% of H's). ", "in_order": [{"state": "the surface before the step", "is": "a minimum", "lengths_Å": {"Si85–C82": 1.89}, "stiff_vibrations_per_cm": [2171, 2183, 2195, 2216, 3146], "bonded_neighbours_Å": {"C82": "Si96 1.87, Si85 1.89, Si94 1.89, Si70 1.93", "Si85": "H121 1.48, H109 1.49, H122 1.88, C82 1.89, C83 1.89"}, "bader_charges_e": {"C82": -2.73, "Si85": 2.65}, "gap_eV": {"r²SCAN+rVV10": 2.79, "HSE06-D3(BJ)": 3.4}, "band_edges_from_the_vacuum_eV": {"r²SCAN+rVV10": {"highest_filled": -6.07, "lowest_empty": -3.28}, "HSE06-D3(BJ)": {"highest_filled": -6.45, "lowest_empty": -3.05}}, "dipole_e_Å": -1.01}, {"state": "the arriving gas", "is": "an atom of H", "bonded_neighbours_Å": {"H123": "none"}, "bader_charges_e": {"H123": 0.0}, "moments_muB": {"molecule": 1.0, "H123": 1.0}}, {"state": "the path's start", "is": "a minimum", "energy_eV": -0.08, "lengths_Å": {"Si85–H123": 3.09, "Si85–C82": 1.89}, "stiff_vibrations_per_cm": [2170, 2182, 2195, 2215, 3147], "bonded_neighbours_Å": {"C82": "Si96 1.87, Si85 1.89, Si94 1.89, Si70 1.93", "Si85": "H121 1.48, H109 1.49, H122 1.88, C82 1.89, C83 1.89", "H123": "none"}, "bader_charges_e": {"C82": -2.73, "Si85": 2.65, "H123": 0.0}, "moments_muB": {"cell": 1.0, "H123": 0.91}, "gap_eV": {"r²SCAN+rVV10": 2.79, "HSE06-D3(BJ)": 3.39}, "dipole_e_Å": -1.02}, {"state": "saddle 1", "is": "a saddle", "energy_eV": 0.02, "lengths_Å": {"Si85–H123": 2.01, "Si85–C82": 1.91}, "angles_deg": {"C82–Si85–H123": 164}, "imaginary_wavenumber_per_cm": 252, "stiff_vibrations_per_cm": [2070, 2172, 2186, 2216, 3124], "bonded_neighbours_Å": {"C82": "Si96 1.87, Si94 1.88, Si85 1.91, Si70 1.92", "Si85": "H109 1.48, H121 1.50, H122 1.88, C82 1.91, C83 1.91", "H123": "none"}, "bader_charges_e": {"C82": -2.72, "Si85": 2.61, "H123": -0.07}, "moments_muB": {"cell": 1.0, "H123": 0.67, "H121": 0.12}, "gap_eV": {"r²SCAN+rVV10": 2.18, "HSE06-D3(BJ)": 2.76}, "dipole_e_Å": -1.0}, {"state": "intermediate 1", "is": "a minimum", "energy_eV": -0.05, "lengths_Å": {"Si85–H123": 1.61, "Si85–C82": 1.95}}, {"state": "saddle 2", "is": "a saddle", "energy_eV": 0.01, "lengths_Å": {"Si85–H123": 1.53, "Si85–C82": 2.19}, "angles_deg": {"C82–Si85–H123": 155}, "imaginary_wavenumber_per_cm": 201, "stiff_vibrations_per_cm": [1759, 1942, 2175, 2198, 2240, 3038], "bonded_neighbours_Å": {"C82": "Si94 1.87, Si96 1.87, Si70 1.91, Si85 2.19", "Si85": "H109 1.48, H123 1.53, H121 1.54, H122 1.89, C83 1.99, C82 2.19", "H123": "Si85 1.53"}, "bader_charges_e": {"C82": -2.4, "Si85": 2.51, "H123": -0.54}, "moments_muB": {"cell": 1.0, "C82": 0.35, "H121": 0.21, "H123": 0.15, "C83": 0.13}, "gap_eV": {"r²SCAN+rVV10": 0.73, "HSE06-D3(BJ)": 1.31}, "dipole_e_Å": -1.02}, {"state": "the path's end", "is": "a minimum", "energy_eV": -0.35, "lengths_Å": {"Si85–H123": 1.47, "Si85–C82": 3.22}, "stiff_vibrations_per_cm": [2177, 2186, 2252, 2262, 2270, 2986], "bonded_neighbours_Å": {"C82": "Si96 1.84, Si94 1.84, Si70 1.84", "Si85": "H123 1.47, H121 1.48, H109 1.48, C83 1.94", "H123": "Si85 1.47"}, "bader_charges_e": {"C82": -2.19, "Si85": 2.6, "H123": -0.65}, "moments_muB": {"cell": 1.0, "C82": 0.7}, "gap_eV": {"r²SCAN+rVV10": 1.64, "HSE06-D3(BJ)": 2.31}, "dipole_e_Å": -0.99}]}, "structures": {"about": "Positions in Å of the reacting groups and the atoms that hold them, with the vacuum along +z. The minima and saddles are r²SCAN+rVV10's. The slab is periodic in its plane, so two bonded atoms may be printed a cell apart.", "the path's start": "Si70 7.10 3.09 12.83; C82 7.03 3.07 14.76; C83 7.03 6.16 14.76; Si85 7.36 4.61 15.80; Si94 5.22 3.01 15.30; Si96 7.97 1.54 15.31; H109 6.26 4.60 16.80; H121 8.53 4.61 16.71; H122 8.91 4.61 14.73; H123 7.02 6.42 18.28", "saddle 1": "Si70 7.09 3.09 12.83; C82 7.01 3.06 14.74; C83 7.05 6.14 14.78; Si85 7.38 4.59 15.84; Si94 5.21 3.01 15.29; Si96 7.96 1.54 15.30; H109 6.30 4.58 16.84; H121 8.58 4.25 16.68; H122 8.91 4.64 14.74; H123 8.16 5.86 17.18", "saddle 2": "Si70 7.10 3.09 12.82; C82 7.01 3.03 14.73; C83 7.03 6.15 14.76; Si85 7.52 4.71 16.04; Si94 5.23 3.04 15.31; Si96 7.97 1.53 15.30; H109 6.35 4.61 16.94; H121 8.44 3.59 16.57; H122 8.88 4.58 14.72; H123 8.46 5.61 16.83", "the path's end": "Si70 7.09 3.06 12.75; C82 6.96 2.87 14.57; C83 7.03 6.21 14.91; Si85 7.64 5.34 16.53; Si94 5.28 3.09 15.28; Si96 7.99 1.52 15.28; H109 6.74 5.74 17.62; H121 7.76 3.87 16.58; H122 8.83 4.54 14.88; H123 8.96 5.86 16.92"}, "notes_on_the_results": {"doubts": ["It ends on a hexagonally stacked bilayer, which is one of this polytype's two sorts of terrace."]}, "run_times": ["search for the lowest product with the learned potential PET-MAD and D3(BJ), 2 runs (122 to 123 atoms): 238 to 319 s each on 16 vCPUs (AMD EPYC).", "r²SCAN+rVV10 relaxation in VASP, with the learned potential PET-MAD choosing the steps, 3 runs (120 to 122 atoms): 315 to 475 s each on 16 vCPUs (AMD EPYC).", "r²SCAN+rVV10 single point in VASP, after a rough start in RPBE, 12 runs (120 to 123 atoms): 195 to 1,337 s each on 32 vCPUs (AMD EPYC, Intel Xeon).", "r²SCAN+rVV10 relaxation of a molecule in VASP, with the learned potential PET-MAD choosing the steps, 2 runs (1 to 2 atoms): 75 to 103 s each on 8 vCPUs (AMD EPYC).", "r²SCAN+rVV10 single point of a molecule in VASP, after a rough start in RPBE, 2 runs (1 to 2 atoms): 89 to 146 s each on 8 vCPUs (AMD EPYC).", "relaxations with the learned potential PET-MAD and D3(BJ) (122 atoms): 241 s on 8 vCPUs (AMD EPYC).", "search for the step's paths with the learned potential PET-MAD and D3(BJ) (123 atoms): 1,314 s on 16 vCPUs (Intel Xeon).", "starts for a second search with the learned potential PET-MAD and D3(BJ) (123 atoms): 183 s on 8 vCPUs (Intel Xeon).", "searches for saddles and their ends with a learned potential, and not DFT (123 atoms): 15 s on one shared H100.", "single points on a second search's paths with the learned potential PET-MAD and D3(BJ) (123 atoms): 30 s on 4 vCPUs (Intel Xeon).", "r²SCAN+rVV10 relaxation in VASP, with the learned potential PET-MAD choosing the steps, 4 runs (122 to 123 atoms): 211 to 508 s each on 32 vCPUs (AMD EPYC).", "r²SCAN+rVV10 search for saddles and their ends in VASP, with the learned potential PET-MAD choosing the steps (123 atoms): 4,599 s on 32 vCPUs (AMD EPYC).", "first guesses at the step's saddles with the learned potential PET-MAD and D3(BJ) (123 atoms): 231 s on 16 vCPUs (AMD EPYC).", "relaxations with a learned potential, and not DFT (123 atoms): 22 s on one shared H100.", "checks of the proposed structures with the learned potential PET-MAD and D3(BJ) (123 atoms): 18 s on 8 vCPUs (AMD EPYC).", "rev-vdW-DF2 single point of a molecule in VASP, after a rough start in RPBE (1 atoms): 72 s on 8 vCPUs (AMD EPYC).", "RPBE single point of a molecule in VASP, after a rough start in RPBE (1 atoms): 32 s on 8 vCPUs (Intel Xeon).", "HSE06-D3(BJ) single point of a molecule in VASP, after a rough start in RPBE (1 atoms): 55 s on 8 vCPUs (AMD EPYC).", "rev-vdW-DF2 single point in VASP, after a rough start in RPBE, 5 runs (122 to 123 atoms): 174 to 510 s each on 16 vCPUs (AMD EPYC, Intel Xeon).", "RPBE single point in VASP, after a rough start in RPBE, 5 runs (122 to 123 atoms): 134 to 307 s each on 16 vCPUs (AMD EPYC, Intel Xeon).", "HSE06-D3(BJ) single point in VASP, after a rough start in RPBE, 5 runs (122 to 123 atoms): 298 to 534 s each on 32 vCPUs (AMD EPYC).", "r²SCAN+rVV10 force constants by finite differences in VASP, 5 runs (122 to 123 atoms): 3,189 to 5,915 s each on 32 vCPUs (AMD EPYC).", "r²SCAN+rVV10 force constants by finite differences in VASP (1 atoms): 307 s on 8 vCPUs (AMD EPYC).", "search for open lines to the bond with the learned potential PET-MAD and D3(BJ) (123 atoms): 805 s on 16 vCPUs (AMD EPYC).", "r²SCAN+rVV10 search for a direct attack in VASP, with the learned potential PET-MAD choosing the steps, 4 runs (123 atoms): 2,906 to 7,604 s each on 32 vCPUs (AMD EPYC, Intel Xeon).", "search for an intact product with the learned potential PET-MAD and D3(BJ) (123 atoms): 715 s on 16 vCPUs (AMD EPYC)."]}